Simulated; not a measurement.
{"formula": "C14H20O8", "space_group": "C2", "property": "relaxed structure and formation energy", "method": {"name": "r²SCAN+rVV10", "program": "dft", "known_error": "On molecular and organic crystals with hydrogen in our tests, none with a Hubbard U, it put 14 formation energies 0.1 eV per atom below their measured enthalpies, and made volumes 5% too small, on average. Its competing phases and elements may have used any of our builds. Put on one zero, their energies agreed within 0.13 meV per atom in nine of ten, but about one magnetic run in fifty ended in another state."}, "notes": ["The hull is built from a list of measured and predicted phases of these elements, in the same method. Most of those were relaxed by a learned potential and then loosely by DFT, which in a few left the potential's cell as it was.", "The formation energy leaves out zero-point energy, which matters with so much hydrogen.", "The cohesive energy is relative to free atoms, and not to free molecules.", "An organic compound can lie far above the hull and still keep, since its bonds change only over high barriers.", "The groups are judged by their atoms' distances, and leave out bonds to metals.", "A label such as C1 counts that element's sites, in the structure's order.", "The formation energy is relative to graphite, H₂ molecules and O₂ molecules.", "Our list of phases has no other structure of this formula, so none was compared.", "In a crystal of molecules, the gap in r²SCAN+rVV10 was typically 35 to 45% narrower than by G₀W₀ in our tests."], "structure": {"cell": {"a": 16.671, "b": 5.097, "c": 8.366, "beta": 93.39}, "sites": [["C", "4c", -0.0019, -0.0206, 0.255], ["C", "4c", 0.087, 0, 0.691], ["C", "4c", 0.1154, 0.2828, 0.6599], ["C", "4c", 0.118, 0.0389, 0.423], ["C", "4c", 0.1511, 0.5146, 0.0741], ["C", "4c", 0.1599, 0.4039, 0.802], ["C", "4c", 0.1636, 0.2557, 0.5118], ["H", "4c", -0.0023, 0.0292, 0.1276], ["H", "4c", 0.0183, 0.7764, 0.2716], ["H", "4c", 0.0623, 0.4032, 0.6307], ["H", "4c", 0.1083, 0.4795, 0.1647], ["H", "4c", 0.1273, 0.9038, 0.7816], ["H", "4c", 0.1527, 0.9269, 0.3397], ["H", "4c", 0.1647, 0.4365, 0.443], ["H", "4c", 0.1619, 0.7236, 0.0576], ["H", "4c", 0.2077, 0.4153, 0.1064], ["H", "4c", 0.2251, 0.1928, 0.5429], ["O", "4c", 0.0505, 0.1555, 0.3413], ["O", "4c", 0.0951, 0.8628, 0.5426], ["O", "4c", 0.1145, 0.4023, 0.9292], ["O", "4c", 0.2272, 0.495, 0.8051]], "relaxed_in": "r²SCAN+rVV10", "before_relaxation": {"source": "a measured one from the Crystallography Open Database", "space_group": "C2", "cell": {"a": 16.975, "b": 5.191, "c": 8.569, "beta": 92.39}, "sites": [["C", "4c", 0.0004, 0, 0.2614], ["C", "4c", 0.0843, 0.02, 0.6883], ["C", "4c", 0.1136, 0.293, 0.6586], ["C", "4c", 0.1168, 0.056, 0.425], ["C", "4c", 0.1492, 0.505, 0.0649], ["C", "4c", 0.1582, 0.401, 0.7969], ["C", "4c", 0.1615, 0.265, 0.5115], ["H", "4c", 0.002, 0.041, 0.154], ["H", "4c", 0.018, 0.828, 0.278], ["H", "4c", 0.069, 0.4, 0.635], ["H", "4c", 0.117, 0.511, 0.153], ["H", "4c", 0.118, 0.942, 0.766], ["H", "4c", 0.15, 0.972, 0.354], ["H", "4c", 0.162, 0.42, 0.453], ["H", "4c", 0.167, 0.676, 0.045], ["H", "4c", 0.193, 0.399, 0.091], ["H", "4c", 0.214, 0.214, 0.537], ["O", "4c", 0.0509, 0.167, 0.3455], ["O", "4c", 0.0928, 0.88, 0.5412], ["O", "4c", 0.1124, 0.409, 0.9226], ["O", "4c", 0.226, 0.48, 0.8021]]}}, "values": {"formation_energy_eV_per_atom": -0.419, "energy_above_hull_meV_per_atom": 222, "cohesive_energy_eV_per_atom": 4.64, "band_gap_eV": 5.02, "gap_is_direct": false, "least_direct_gap_eV": 5.07, "density_g_per_cm3": 1.48, "volume_Å3_per_atom": 8.45, "magnetic_order": "none", "covalent_groups_of_non_metals_per_formula_unit": {"C14H20O8": 1}, "dimensions_of_bonding": 0, "is_polar": true, "nearest_neighbours_Å": {"C–H": 1.09, "C–O": 1.21}, "neighbours": {"C1": "2 H at 1.09 and 1.10 Å (109° apart), 1 O at 1.42 Å and 1 C at 1.52 Å (O–C–C 111°)", "C2": "1 H at 1.10 Å, 1 O at 1.44 Å and 2 C at 1.52 and 1.54 Å", "C3": "1 H at 1.09 Å and 3 C (1 at 1.50, 1 at 1.52 and 1 at 1.54 Å)", "C4": "1 H at 1.09 Å, 2 O at 1.41 Å and 1 C at 1.51 Å", "C5": "3 H at 1.09 Å and 1 O at 1.44 Å", "C6": "2 O at 1.21 and 1.34 Å (123° apart) and 1 C at 1.50 Å", "C7": "2 H at 1.09 Å (109° apart) and 2 C at 1.51 and 1.52 Å (C–C–C 101°)", "H1, H2, H3, H4, H5, H6, H7, H8, H9 and H10": "1 C at 1.09 to 1.10 Å", "O1, O2 and O3": "2 C at 1.34 to 1.44 Å (110 to 116° apart)", "O4": "1 C at 1.21 Å"}, "lowest_mixture_of_other_formulas": [{"formula": "H2O", "space_group": "R-3", "share_of_atoms": 0.571, "formation_energy_eV_per_atom": -1.067, "structure_is_from": "the Materials Project"}, {"formula": "C", "share_of_atoms": 0.309}, {"formula": "CH4", "space_group": "I-43m", "share_of_atoms": 0.119, "formation_energy_eV_per_atom": -0.258, "structure_is_from": "the Materials Project"}], "energy_above_that_mixture_meV_per_atom": 222}, "measured": ["Measured at 298 K: a = 16.975 Å, b = 5.191 Å, c = 8.569 Å and β = 92.39° (Muldgaard et al., Journal of the Chemical Society, Perkin Transactions 1, 2002; COD 7204347). The relaxed volume is 5.9% smaller. In the measured cell, the relaxed fractional coordinates put every atom but H within 0.13 Å of its measured place, and every H within 0.32 Å. A measured place of H is often rough, above all where it was found with X-rays, which hardly see H and put it too near the atom that it is bonded to.", "Measured: volume 8.98 Å³/atom (298 K, diffraction)."], "notes_on_the_results": {"notes": ["DFT reaches this structure both by itself and after a learned potential has taken the relaxation's first steps. No distortion of lower symmetry was looked for, except any that an order of spins or orbitals brings, so the crystal may be unstable against one.", "Its volume ends 6% smaller than in the measured structure from which it began. The calculation leaves out thermal and zero-point expansion.", "The strongest bonds, judged by their lengths, form separate C₁₄H₂₀O₈ groups, and the shortest contact between those is H–H at 2.14 Å. Between atoms other than H it is C–O at 3.13 Å.", "No moments survive from a start with parallel spins.", "The band gap is indirect, from the zone-boundary point k = (0.5, 0.5, 0) to a point near k = (0.21, 0, −0.3). The least direct gap lies at a point near k = (0, 0.29, 0). Here k is in the reciprocal axes of the conventional cell."]}, "run_times": {"relaxation_and_ground_state": ["The learned potential PET-MAD, first guess at the structure, which DFT may not use (42 atoms): 28 s on 4 vCPUs (AMD EPYC).", "r²SCAN+rVV10 single point, 2 runs (42 atoms, 24 k-points, spin-polarised): 10 to 11 s each on 16 vCPUs (AMD EPYC).", "r²SCAN+rVV10 relaxation, 4 runs (42 atoms): from 9 s (16 k-points, 3 steps) to 29 s (24 k-points, 15 steps) on 16 vCPUs (AMD EPYC), summing to 72 s.", "r²SCAN+rVV10 single point with band energies, 3 runs (42 atoms, 24 k-points): from 12 s (bands at 26 k-points) to 19 s (bands at 80 k-points) on 16 vCPUs, summing to 49 s.", "Together these used 40 vCPU-minutes."]}}